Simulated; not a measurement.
{"formula": "YSn4", "space_group": "Imma", "property": "Bader charges", "method": {"name": "r²SCAN, with Bader's analysis of the density", "program": "our DFT code", "known_error": "In our tests on over 100 crystals, our DFT code's and VASP's mean charges of an element differed by 0.01 e in the median, and by about 0.3 e at most, in perchlorates, where our DFT code's match a calculation with all the electrons."}, "notes": ["Sites are numbered by element in the order of the structure's list, and are given only where an element's atoms differ by 0.05 e or more.", "A Bader charge is not an oxidation state: in a salt it's usually smaller, and in an alloy it also counts how the atoms share the space.", "Our own script averages the atoms' charges, and gives any maximum of the density on a bond between two like atoms of a non-metal or metalloid to those atoms.", "Electrons between the atoms, as in an electride, count as an atom's unless the density has a maximum there.", "The values leave out spin–orbit coupling.", "The remaining notes are on the crystal's structure and ground state.", "r²SCAN puts grey tin, the reference for Sn, about 0.1 eV per atom too far below white tin, the metal (against the real difference in Mehl et al., arXiv:2010.07168). So a metal's formation energy can be about 0.1 eV too high for each Sn atom, as our fit to measured intermetallics also finds, with a wide scatter. That changes its energy above the hull only where elemental Sn is a competing phase."], "structure": {"cell": {"a": 4.492, "b": 6.441, "c": 18.457}, "sites": [["Y", "4e", 0, 0.25, 0.4101], ["Sn", "4a", 0, 0, 0], ["Sn", "4e", 0, 0.25, 0.5967], ["Sn", "8h", 0, 0.0096, 0.8079]], "relaxed_in": "r²SCAN", "starting_structure": "a calculated one from the Alexandria database"}, "values": {"mean_charges_e": {"Y": 1.54, "Sn": -0.39}, "charges_of_unlike_sites_e": {"Sn1": -0.6, "Sn2": -0.4, "Sn3": -0.27}, "mean_basin_volumes_Å3": {"Y": 17.5, "Sn": 29.0}}, "ground_state": {"method": "r²SCAN", "program": "our DFT code", "energy_above_hull_meV_per_atom": 109, "magnetic_order": "none"}, "run_times": {"this_property": ["Our DFT code, r²SCAN single point with Bader charges (10 atoms, 384 k-points): 36 s on 4 vCPUs (AMD EPYC)."]}}